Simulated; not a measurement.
{"formula": "ZnVO3", "space_group": "C2/c", "property": "lattice thermal conductivity", "of": {"temperature_K": 300}, "method": {"name": "harmonic phonons by finite displacements in r²SCAN+U", "program": "Our DFT code for the forces and phonopy 4.13 for the interpolation, with our own scripts for the force constants and sums", "known_error": "In our tests of r²SCAN, 11 of 136 crystals with a measured structure had an imaginary mode, and in 7 crystals whose lowest mode was at 20i to 73i cm⁻¹, VASP's lay within 9 cm⁻¹ of it."}, "notes": ["Wavevectors q are in the reciprocal axes of the conventional cell.", "The remaining notes are on the crystal's structure and ground state.", "r²SCAN+U can choose the wrong magnetic order, or give one to a crystal that really has none.", "A U can give moments to a compound with one d electron that really has none, as it does the metal SrVO₃, and VO₂, whose ions really pair."], "caution": "Some of these results are doubtful; see the notes after them.", "structure": {"cell": {"a": 9.788, "b": 8.61, "c": 5.163, "beta": 97.43}, "sites": [["Zn", "8f", 0.1984, 0.0951, 0.3074], ["V", "4e", 0, 0.4028, 0.25], ["V", "4e", 0, 0.7772, 0.25], ["O", "8f", 0.1011, 0.256, 0.1014], ["O", "8f", 0.1015, 0.4165, 0.6102], ["O", "8f", 0.1309, 0.1016, 0.647]], "relaxed_in": "r²SCAN+U (U = 1 eV on V)", "starting_structure": "a calculated one from the Alexandria database"}, "values": {"conductivity_W_per_m_K": null}, "ground_state": {"method": "r²SCAN+U", "program": "our DFT code", "energy_above_hull_meV_per_atom": 29, "magnetic_order": "ferromagnetic", "kind_of_order_is_decided_in_this_method": false}, "notes_on_the_results": {"notes": ["No conductivity was calculated, since the Boltzmann equation needs every phonon to be real.", "There are imaginary modes at 3 of the 6 wavevectors that were calculated. The lowest calculated mode is 607i cm⁻¹ at the zone-boundary point q = (1, 0, 0). It has 76% of its kinetic energy on O and 23% on V. O moves furthest. So the crystal, as calculated, would distort at 0 K.", "With a Hubbard U, so large an imaginary mode probably means that the electrons' calculated state is itself unstable, or nearly so, to an order of charges or orbitals that its cell or symmetry leaves out. It then doesn't show that the real crystal distorts. So none of its frequencies counts as a value.", "The remaining notes are on the crystal's structure and ground state.", "Another structure of this formula, one built by analogy with a form of MgVO₃, in space group Cmcm, lies 24 meV per atom below the crystal.", "The magnetic order is undecided, since the lowest states are too close to rank with confidence.", "The gap depends on the order: in r²SCAN+U and on the same k-points, another state, with opposed spins and no net moment, has a gap that is 0.09 eV wider."]}, "run_times": {"this_property": ["Our DFT code, r²SCAN+U single point, 139 runs (spin-polarised): from 36 s (20 atoms, 240 k-points) to 6.0 min (40 atoms, 120 k-points) on 16 vCPUs (AMD EPYC), summing to 8.3 h.", "Our DFT code, PBEsol+U single point, 4 runs (20 atoms, spin-polarised): from 13 s (30 k-points, light settings) to 24 s (48 k-points) on 4 vCPUs (AMD EPYC), summing to 69 s.", "Our DFT code, PBEsol+U single point, 2 runs (20 atoms, spin-polarised): 13 s (180 k-points) and 18 s (256 k-points) on 16 vCPUs (AMD EPYC).", "Our DFT code, PBEsol+U search for the lowest filling of the orbitals, 2 runs (20 atoms, 12 k-points, spin-polarised, light settings): 9 to 96 s each on 4 vCPUs (AMD EPYC).", "Our DFT code, PBEsol+U relaxation (20 atoms, 90 k-points, spin-polarised, 6 steps): 18 s on 16 vCPUs (AMD EPYC).", "Our DFT code, PBEsol+U single point with band energies, 3 runs (20 atoms, 180 k-points, spin-polarised): from 18 s (bands at 28 k-points) to 30 s (bands at 153 k-points) on 16 vCPUs (AMD EPYC), summing to 70 s.", "Our DFT code, PBEsol+U DFPT permittivity and Born charges with their ground state (20 atoms, 180 k-points, 360-point k-mesh for the field's response in a reduced basis, spin-polarised): 12 min on 16 vCPUs (AMD EPYC).", "phonopy, phonon spectrum and thermal properties from given force constants (20 atoms): 14 s on 4 vCPUs (Intel Xeon).", "phonopy, phonon density of states from given force constants (20 atoms): 4 s on 4 vCPUs (Intel Xeon).", "Together these used 136 vCPU-hours."]}}